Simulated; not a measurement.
{"formula": "Fe3Ga", "space_group": "Pm-3m", "property": "shifts of the vibrations at Γ with pressure", "method": {"name": "harmonic modes at Γ, from force constants by displacements in r²SCAN, in cells with 2% less and more volume, with the shape and atoms relaxed, in the same magnetic order", "program": "The DFT code, with our own scripts for the modes and their slopes", "known_error": "In our only test on a metal, Sb, the slope was nearly twice the measured one, while in 14 insulators without moments, half of 62 measured slopes, all under 10 cm⁻¹ per GPa, were met within 0.4."}, "notes": ["A Grüneisen parameter is −d ln ν/d ln V, and a slope is that times the frequency over the bulk modulus, both at zero pressure and 0 K.", "In our tests, two codes' Grüneisen parameters differed by up to 0.15 for lines above 170 cm⁻¹, and mostly by up to 0.4 for those from 90 to 150, and none under 90 was compared.", "The k-points can move a metal's low modes far: in our tests a denser mesh raised one by half in one metal, and made a large imaginary one real in another.", "The remaining notes are on the crystal's structure and ground state.", "r²SCAN can give a metal moments that are too large, or that the real one lacks, and can choose the wrong order."], "caution": "Some of these results are doubtful; see the notes after them.", "values": {"highest_mode_slope_cm-1_per_GPa": 3.3, "highest_mode_gruneisen_parameter": 1.86, "least_gruneisen_parameter_of_modes_from_50_cm-1": 1.58, "modes": [{"frequency_cm-1": 202, "symmetry": "T1u", "allowed_in": "infrared", "gruneisen_parameter": 1.6, "slope_cm-1_per_GPa": 1.9, "kinetic_energy_and_motion": "Ga 53%, Fe 47%"}, {"frequency_cm-1": 244, "symmetry": "T2u", "allowed_in": "neither Raman nor infrared", "gruneisen_parameter": 1.58, "slope_cm-1_per_GPa": 2.2, "kinetic_energy_and_motion": "Fe 100%"}, {"frequency_cm-1": 308, "symmetry": "T1u", "allowed_in": "infrared", "gruneisen_parameter": 1.86, "slope_cm-1_per_GPa": 3.3, "kinetic_energy_and_motion": "Fe 82%, Ga 18%"}], "bulk_modulus_GPa": 173}, "structure": {"cell": {"a": 3.642}, "sites": [["Fe", "3c", 0, 0.5, 0.5], ["Ga", "1a", 0, 0, 0]], "relaxed_in": "r²SCAN", "starting_structure": "a measured one from the Crystallography Open Database"}, "ground_state": {"method": "r²SCAN", "program": "dft", "energy_above_hull_meV_per_atom": 0, "magnetic_order": "ferromagnetic"}, "notes_on_the_results": {"notes": ["If it's really a metal, free electrons largely hide the infrared lines.", "A separate calculation of its harmonic spectrum, by frozen waves, found no imaginary mode at its own wavevectors.", "The remaining notes are on the crystal's structure and ground state.", "Only estimates put some other structures of this formula higher, so one may still be lower. They rest partly on a stored DFT result in the DFT code's r²SCAN, and partly on a structure that a learned potential relaxed, and DFT didn't."]}, "run_times": {"this_property": ["r²SCAN relaxation in a fixed cell, 3 runs (4 atoms, 4,394 k-points, spin-polarised, 1 step): 10 to 24 s each on 16 vCPUs (Intel Xeon), summing to 44 s.", "r²SCAN finite-difference Γ-point phonons with their ground state, 3 runs (4 atoms, 4,394 k-points, spin-polarised): 56 s to 1.9 min each on 16 vCPUs (AMD EPYC), summing to 3.8 min.", "Together these used 73 vCPU-minutes."]}}